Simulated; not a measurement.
{"formula": "Zr8CuAl2", "space_group": "P4/mmm", "property": "relaxed structure and formation energy", "method": {"name": "r²SCAN", "program": "dft", "known_error": "On alloys and other crystals with few anions or none in our tests, it missed measured formation enthalpies by 0.05 eV per atom and volumes by 1.5% on average. Its competing phases and elements may have used any of our builds. Put on one zero, their energies agreed within 0.13 meV per atom in nine of ten, but about one magnetic run in fifty ended in another state."}, "notes": ["A learned potential took the relaxation's first steps, and DFT finished it. No distortion of lower symmetry was looked for, except any that an order of spins or orbitals brings, so the crystal may be unstable against one.", "The hull is built from a list of measured and predicted phases of these elements, in the same method. Most of those were relaxed by a learned potential and then loosely by DFT, which in a few left the potential's cell as it was.", "In our tests the cohesive energies of 22 transition metals missed by 0.4 eV per atom on average, and a compound carries its elements' errors in proportion.", "The states at the Fermi level are averaged over about 0.1 eV.", "A label such as Zr1 counts that element's sites, in the structure's order.", "The formation energy is relative to ω-Zr (lower in r²SCAN than its usual form), fcc Cu and fcc Al.", "Our list of phases has no other structure of this formula, so none was compared."], "values": {"formation_energy_eV_per_atom": -0.167, "energy_above_hull_meV_per_atom": 93, "cohesive_energy_eV_per_atom": 5.31, "band_gap_eV": 0.0, "states_at_fermi_level_per_eV_per_atom": 0.67, "unenhanced_sommerfeld_coefficient_mJ_per_K2_per_mol_of_atoms": 1.58, "density_g_per_cm3": 6.07, "volume_Å3_per_atom": 21.07, "magnetic_order": "none", "dimensions_of_bonding": 3, "is_polar": false, "nearest_neighbours_Å": {"Zr–Cu": 2.78, "Zr–Al": 3.05, "Zr–Zr": 3.08}, "neighbours": {"Zr1": "8 Zr (4 at 3.08 and 4 at 3.10 Å) and 4 Al at 3.13 Å [cuboctahedron]", "Zr2": "8 Zr (4 at 3.08 and 4 at 3.10 Å) and 4 Al at 3.08 Å [cuboctahedron]", "Zr3": "2 Cu at 2.78 Å, 2 Al at 3.05 Å and 7 Zr (6 at 3.08 and 1 at 3.45 Å)", "Cu": "8 Zr at 2.78 Å [cube]", "Al": "12 Zr (4 at 3.05, 4 at 3.08 and 4 at 3.13 Å) [cuboctahedron]"}, "shortest_distances_of_other_pairs_Å": {"Cu–Al": 3.86}, "lowest_mixture_of_other_formulas": [{"formula": "Zr3Al", "space_group": "Pm-3m", "share_of_atoms": 0.727, "formation_energy_eV_per_atom": -0.309, "structure_is_from": "the Materials Project"}, {"formula": "Zr2Cu", "space_group": "I4/mmm", "share_of_atoms": 0.273, "formation_energy_eV_per_atom": -0.128, "structure_is_from": "the Materials Project"}], "energy_above_that_mixture_meV_per_atom": 93}, "structure": {"cell": {"a": 4.357, "c": 12.21}, "sites": [["Zr", "2e", 0, 0.5, 0.5], ["Zr", "2g", 0, 0, 0.3192], ["Zr", "4i", 0, 0.5, 0.1411], ["Cu", "1c", 0.5, 0.5, 0], ["Al", "2h", 0.5, 0.5, 0.3158]], "relaxed_in": "r²SCAN", "before_relaxation": {"source": "a calculated one from the Alexandria database", "space_group": "P4/mmm", "cell": {"a": 4.378, "c": 12.228}, "sites": [["Zr", "2e", 0, 0.5, 0.5], ["Zr", "2g", 0, 0, 0.3195], ["Zr", "4i", 0, 0.5, 0.1421], ["Cu", "1c", 0.5, 0.5, 0], ["Al", "2h", 0.5, 0.5, 0.3162]]}}, "notes_on_the_results": {"notes": ["No lower state came from starting with parallel or opposed spins."]}, "run_times": {"relaxation_and_ground_state": ["The learned potential PET-MAD, first guess at the structure, which DFT may not use (11 atoms): 10 s on 4 vCPUs (Intel Xeon).", "r²SCAN single point, 7 runs (11 atoms): from 13 s (36 k-points, spin-polarised) to 33 s (128 k-points, spin-polarised, light settings) on 4 vCPUs, summing to 2.9 min.", "r²SCAN single point, 3 runs (22 atoms, 64 k-points, spin-polarised, light settings): 9 to 23 s each on 16 vCPUs (AMD EPYC), summing to 41 s.", "r²SCAN relaxation (11 atoms, 243 k-points, 4 steps): 10 s on 16 vCPUs (AMD EPYC).", "r²SCAN single point with band energies (11 atoms, 196 k-points, bands at 121 k-points): 9 s on 16 vCPUs (AMD EPYC).", "Together these used 28 vCPU-minutes."]}}